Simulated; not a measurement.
{"formula": "RbNa2ScCl6", "space_group": "C2", "property": "orbital make-up of the electronic states", "method": {"name": "r²SCAN+rVV10, with Löwdin's projections of the states", "program": "our DFT code", "known_error": "In our tests on 61 crystals, our DFT code and VASP agreed within 0.05 eV on a centre and 1 point on a share nine times in ten, but another choice of orbitals often changes a share by 10 to 60% of itself, and typically moves a centre by 0.1 eV, or by 0.3 for an early metal's d and 0.7 for a metal's p."}, "notes": ["Our DFT code projects the states on free atoms' orbitals, made orthogonal by Löwdin's method, and our own script averages over energy, so counts and shares are approximate.", "A shell's centre is the mean energy of the middle 80% of its filled states, over all its element's atoms, and its marks are the means around their 10% and 90% points. Its count includes its share of the bonds, so a formally empty shell has one too.", "Energies are from the valence-band top, and states are counted down to −17 eV. A shell may have gaps between its marks, so its centre is a mean and needn't be a level. Weight in a distant band can pull a mark far out, and the centre too.", "The shares of the highest filled and the lowest empty state are means over any states that are degenerate with them. Those within 0.3 eV can differ, since a flatter band nearby can outweigh that state.", "The rest of the states lies in shells that aren't named, such as most elements' outer s, or in no orbital, as between the atoms. Most metals' empty p shells aren't projected on, so their neighbours' counts and shares take in part of that weight.", "The d shell of Sc is wide enough to take in part of the neighbours' states, so its weight in the filled states can be too high.", "These states are calculated without spin–orbit coupling, which would split Rb 4p.", "The remaining notes are on the crystal's structure and ground state.", "The gap of a halide in r²SCAN+rVV10 is typically 25 to 35% too narrow, by our tests."], "values": {"filled_shells": {"Rb 4p": {"electrons_per_atom": 6.0, "centre_eV": -8.28, "lower_mark_eV": -8.3, "upper_mark_eV": -8.2}, "Sc 3d": {"electrons_per_atom": 1.5, "centre_eV": null, "lower_mark_eV": null, "upper_mark_eV": -1.2}, "Cl 3p": {"electrons_per_atom": 5.6, "centre_eV": -0.95, "lower_mark_eV": -1.9, "upper_mark_eV": -0.1}}, "shares_within_0.3_eV_of_the_valence_band_top_percent": {"Cl 3p": 99, "the rest": 1}, "shares_within_0.3_eV_of_the_conduction_band_bottom_percent": {"Sc 3d": 87, "Cl 3p": 9, "the rest": 4}, "shares_of_the_highest_filled_state_percent": {"Cl 3p": 100}, "shares_of_the_lowest_empty_state_percent": {"Sc 3d": 87, "Cl 3p": 7, "the rest": 7}}, "structure": {"cell": {"a": 6.759, "b": 11.642, "c": 8.008, "beta": 107.47}, "sites": [["Rb", "2a", 0, 0, 0], ["Na", "2b", 0, 0.1544, 0.5], ["Na", "2b", 0, 0.4858, 0.5], ["Sc", "2b", 0, 0.8192, 0.5], ["Cl", "4c", 0.2185, 0.9712, 0.6883], ["Cl", "4c", 0.2194, 0.6673, 0.6881], ["Cl", "4c", 0.2349, 0.8197, 0.311]], "relaxed_in": "r²SCAN+rVV10", "starting_structure": "a calculated one, made by putting other elements into a structure from the Materials Project or the Crystallography Open Database and relaxing it with the learned potential PET-OMat"}, "ground_state": {"method": "r²SCAN+rVV10", "program": "our DFT code", "energy_above_hull_meV_per_atom": 27, "magnetic_order": "none"}, "notes_on_the_results": {"notes": ["Part of Sc 3d lies far down, among the s bands, which pull its lower mark down to −10.1 eV, and can pull its centre too, which comes out at −2.06 eV, so neither is given as a value.", "The highest energy at which Rb 4p holds most of the states is −8.24 eV, and the next band begins 5.90 eV above that."]}, "run_times": {"this_property": ["Our DFT code, r²SCAN+rVV10 single point with density of states (10 atoms, 100 k-points, 800-point k-mesh for the density of states): 73 s on 16 vCPUs (Intel Xeon)."]}}